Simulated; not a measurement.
{"formula": "AuSn4", "space_group": "I4_1/a", "property": "surface energy and work function", "of": {"face": "(1 0 3)", "termination": "Sn, with Sn at 0.51 Å and Sn at 1.09 Å beneath it as cut"}, "method": {"name": "r²SCAN on a slab", "program": "dft"}, "notes": ["The cut breaks 24.8 Sn–Sn (3.07 to 3.68 Å) and 8.3 Au–Sn (2.90 to 2.95 Å) bonds per nm², for the two new faces together.", "The slab is bare and stoichiometric. A learned potential (PET-OMat) chose its cut and starting positions, from which r²SCAN relaxed it.", "The values leave out spin–orbit coupling.", "The remaining notes are on the crystal's structure and ground state.", "r²SCAN puts grey tin, the reference for Sn, about 0.1 eV per atom too far below white tin, the metal (against the real difference in Mehl et al., arXiv:2010.07168). So a metal's formation energy can be about 0.1 eV too high for each Sn atom, as our fit to measured intermetallics also finds, with a wide scatter. That changes its energy above the hull only where elemental Sn is a competing phase."], "caution": "Some of these results are doubtful; see the notes after them.", "structure": {"origin_choice": 2, "cell": {"a": 6.309, "c": 13.118}, "sites": [["Au", "4a", 0, 0.25, 0.125], ["Sn", "16f", 0.186, 0.0258, 0.7171]], "relaxed_in": "r²SCAN", "starting_structure": "a calculated one from the Alexandria database", "slab": {"atoms": 30, "thickness_A": 10.8, "surface_cell": {"a": 6.31, "b": 11.94, "gamma": 105.3}}}, "values": {"surface_energy_J_per_m2": null, "work_function_eV": null}, "ground_state": {"method": "r²SCAN", "program": "dft", "energy_above_hull_meV_per_atom": 135, "magnetic_order": "none"}, "notes_on_the_results": {"notes": ["More than 3.5 Å below the face, neighbouring atoms move 1.5 Å against each other as the slab relaxes, so it may no longer be a piece of this crystal. So its figures are unreliable, and none is given as a value.", "The remaining notes are on the crystal's structure and ground state.", "Another structure of this formula, one from the Materials Project in space group Ccce, lies 48 meV per atom below the crystal."], "on_the_method": {"known_error": "None applies, since it gives no value."}}, "run_times": {"this_property": ["The learned potential PET-OMat, first guess at the structure, which DFT may not use (10 atoms): 7 s on 4 vCPUs (Intel Xeon).", "The learned potential PET-OMat, screening and relaxations of candidate slabs, 4 runs (at most 112 atoms): from 42 s (1 face) to 6.8 min (13 faces) on 16 vCPUs (AMD EPYC), summing to 9.6 min.", "r²SCAN relaxation in a fixed cell, 7 runs (cell with vacuum): from 64 s (20 atoms, 36 k-points, 9 steps) to 7.4 min (60 atoms, 20 k-points, 8 steps) on 16 vCPUs (AMD EPYC), summing to 18 min.", "r²SCAN single point, 12 runs: from 28 s (10 atoms, 756 k-points) to 2.4 min (60 atoms, 35 k-points, cell with vacuum) on 16 vCPUs (AMD EPYC), summing to 13 min.", "Together these used 11 vCPU-hours.", "These runs were for 7 cuts of its faces together."]}}